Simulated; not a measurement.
{"material": "amorphous Ti₀.₈Tb₀.₂O₁.₁₆N₀.₅ on GaN", "family": "amorphous insulators on GaN and silicon carbide", "design": {"channel": "GaN", "host": "Ti", "guest": "Tb", "share": 0.2, "nitrogen": 0.3}, "what": "band alignment of amorphous Ti₀.₈Tb₀.₂O₁.₁₆N₀.₅ on GaN(0001)", "method": "The line-up is the mean of 10 stacks in r²SCAN, and the insulator's edges are the median of 6 vibrating cells in dielectric-dependent PBE0. All were quenched with the learned potential PET-MAD. The channel's edges are HSE06's, with spin–orbit coupling. The code is our DFT code, but for the channel's lattice and spin–orbit shift and the permittivity, which are VASP's. The interfaces are abrupt, with no interlayer. A stack has a gap if r²SCAN gives it over 0.3 eV at its one k-point. The others are averaged in, and the barriers are unsound if they are the majority. The optical permittivity is from r²SCAN in VASP.", "check_against_measurements": {"summary": "Barriers for holes were compared with 18 photoemission values from three groups, mostly of simple oxides on GaN. A change of insulator within one group's values was 0.63 eV off, against 1.03 eV for predicting no change, but among the metal oxides alone it was hardly better than predicting no change. Barriers for electrons failed the same check (1.6 eV off, no better than no change), and oxynitrides, the interface's own dipole and the other properties are unchecked.", "properties": {"barrier for holes": {"bar": "missed, with an error in a change of 0.63 eV, where 0.5 was allowed and predicting no change gives 1.03", "least_change_taken_as_resolved": "0.65 eV"}}, "failed": {"barrier for electrons": "an error in a change of 1.63 eV, against a bar of 0.50 and 1.60 for predicting no change"}}, "known_limit": "Against 12 measured cases on GaN and SiC, ten of this method's conduction edges were within about 0.8 eV, as often high as low. MgO's was about 3 eV too low, and that of an oxide of Al and Ti 1.5 eV too high. So a change in the barrier for electrons between insulators was no better than predicting none. Where our DFT code holds a lanthanide's 4f shell in the core, it uses pslibrary's PAW files with an added f projector. That projector was set by agreement with VASP, so a repeat in VASP isn't wholly independent.", "caveats": ["The learned potential treated Tb as Y. DFT has Tb with its 4f shell in the core, so the edges leave out any 4f levels.", "By our own rule, a cell is partly crystallised if its cations' strongest Bragg peak is over half a perfect crystal's. Glassy ones have 0.15 to 0.4 of it, and some lie between.", "The hybrid's gaps of these glasses can miss those of real films by about 2 eV either way. Silica's is 9.9 eV against a measured 8.9 (Afanas'ev and Stesmans, 2000), and MgO's barriers on GaN are 2.3 eV for holes and 0.1 for electrons, against a measured 1.2 and 2.8 (Supardan and colleagues, 2019)."], "against_photoemission": "This very pair wasn't compared. In the check's TiO₂ on GaN, the insulator's conduction edge over the channel's valence edge is 0.53 eV above one group's measured value, and the barrier for holes is 0.34 eV above one group's measured value. Nitrogen moves the valence edge, and this design may miss by another amount.", "percent_of_stacks_with_a_gap": 100.0, "channel_gap_ev": 3.154, "values": {"electron_barrier_ev": 0.214, "hole_barrier_ev": -0.163, "insulator_gap_ev": 3.206}, "standard_errors_of_sampling": {"electron_barrier_ev": 0.091, "hole_barrier_ev": 0.088, "insulator_gap_ev": 0.109}, "partly_crystallised_but_counted_with_the_rest": {"stacks": "0 of 10", "cells_of_the_glass": "0 of 6"}, "definitions": "The barrier for holes is the channel's valence edge less the insulator's, and that for electrons is the insulator's conduction edge less the channel's. By our own rule, the glass's valence edge passes over one filled level for every 20 anions, which in oxides usually puts it 0.2 to 0.7 eV under the highest, and with nitrogen can put it further. Its conduction edge passes over up to as many empty levels that are spread over fewer than ten atoms.", "run_times": ["r²SCAN and HSE06 on the channel's crystal in our DFT code (4 atoms): 11 s on 16 vCPUs (Intel Xeon).", "melt, quench and vibrations of the glass with PET-MAD, 6 runs (106 atoms): 1,986 to 2,286 s each on 4 vCPUs (AMD EPYC).", "r²SCAN relaxation of the glass in our DFT code, 6 runs (106 atoms): 221 to 423 s each on 16 vCPUs (Intel Xeon).", "levels of the glass in our DFT code, once with HSE06 and twice with dielectric-dependent PBE0, 6 runs (106 atoms): 435 to 721 s each on 16 vCPUs (Intel Xeon).", "melt and quench of the insulator on the channel with PET-MAD, 10 runs (282 atoms): 935 to 2,429 s each on 16 vCPUs (AMD EPYC, Intel Xeon).", "r²SCAN relaxation of the stack in our DFT code, 10 runs (372 atoms): 418 to 1,130 s each on 16 vCPUs (Intel Xeon)."]}